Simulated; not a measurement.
{"formula": "HfSnS4", "space_group": "C2/m", "property": "spin–orbit splittings at the band edges", "method": {"name": "r²SCAN with spin–orbit coupling", "program": "dft", "known_error": "In our tests on 11 semiconductors with no atom heavier than tellurium, r²SCAN's split-off energies were typically 5% under the measured ones (in Carrier and Wei, arXiv:cond-mat/0403409), while its gaps are usually too narrow, and its spin splittings have had only one test against measurement (Sakano et al., arXiv:1205.3005)."}, "notes": ["The bands, and so the gap, were made self-consistent with spin–orbit coupling, with no atom moved.", "The crystal has an inversion, which with time reversal keeps every level twofold, so no band's spins are split.", "Coordinates of k are in the reciprocal axes of the conventional cell."], "caution": "Some of these results are doubtful; see the notes after them.", "values": {"r²SCAN_gap_without_the_coupling_eV": 0.4, "r²SCAN_gap_with_the_coupling_eV": 0.39, "valence_top_at": "Γ", "conduction_bottom_at": "near k = (0.99, 0.47, −0.5)", "valence_spin_splitting_meV": 0, "valence_spin_splitting_coefficient_α_eV_Å": 0, "conduction_spin_splitting_meV": 0, "conduction_spin_splitting_coefficient_α_eV_Å": 0}, "structure": {"cell": {"a": 13.392, "b": 3.637, "c": 6.375, "beta": 117.42}, "sites": [["Hf", "2a", 0, 0, 0], ["Sn", "2d", 0, 0.5, 0.5], ["S", "4i", 0.1224, 0, 0.4545], ["S", "4i", 0.3781, 0, 0.0427]], "relaxed_in": "r²SCAN+rVV10", "starting_structure": "a calculated one from the Alexandria database"}, "ground_state": {"method": "r²SCAN+rVV10", "program": "dft", "energy_above_hull_meV_per_atom": 61, "magnetic_order": "none"}, "notes_on_the_results": {"notes": ["Without the coupling, the valence edge at Γ has three levels within 317 meV. With it, the second pair of levels there lies 203 meV lower than the first, and the third 393 meV lower. The closest fit to one threefold level has a split-off energy of 199 meV. That doesn't count as a value, since levels so far apart may be unrelated, and fit by chance.", "Without the coupling, the conduction edge isn't a threefold level that lies clear of the other bands, so it gets no split-off energy.", "The remaining notes are on the crystal's structure and ground state.", "In r²SCAN+rVV10, a gap as narrow as this crystal's is often half the real one, or less."]}, "run_times": {"this_property": ["r²SCAN single point, 2 runs (6 atoms): 7 s (64 k-points) and 13 s (288 k-points) on 4 vCPUs (AMD EPYC).", "r²SCAN single point with band energies (6 atoms, 200 k-points, bands at 283 k-points): 8 s on 16 vCPUs (AMD EPYC).", "r²SCAN single point with band energies, 2 runs (6 atoms, 200 k-points): 10 s (bands at 34 k-points) and 12 s (bands at 30 k-points) on 4 vCPUs (AMD EPYC).", "r²SCAN+SOC single point with band energies (6 atoms, 120 k-points, with a search for the band edges over many further k-points): 12 s on 16 vCPUs (AMD EPYC).", "Together these used 8.1 vCPU-minutes."]}}